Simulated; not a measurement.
{"formula": "HfZr3Ni2", "space_group": "P4mm", "property": "Bader charges", "method": {"name": "r²SCAN, with Bader's analysis of the density", "program": "our DFT code", "known_error": "In our tests on over 100 crystals, our DFT code's and VASP's mean charges of an element differed by 0.01 e in the median, and by about 0.3 e at most, in perchlorates, where our DFT code's match a calculation with all the electrons."}, "notes": ["Sites are numbered by element in the order of the structure's list, and are given only where an element's atoms differ by 0.05 e or more.", "A Bader charge is not an oxidation state: in a salt it's usually smaller, and in an alloy it also counts how the atoms share the space.", "Our own script averages the atoms' charges, and gives any maximum of the density on a bond between two like atoms of a non-metal or metalloid to those atoms.", "Electrons between the atoms, as in an electride, count as an atom's unless the density has a maximum there.", "The values leave out spin–orbit coupling."], "caution": "The crystal's structure or ground state is in some doubt; see the notes after the results.", "values": {"mean_charges_e": {"Hf": 0.71, "Zr": 0.82, "Ni": -1.4}, "charges_of_unlike_sites_e": {"Zr1": 0.78, "Zr2": 0.81, "Zr3": 0.87}, "mean_basin_volumes_Å3": {"Hf": 17.8, "Zr": 17.4, "Ni": 19.0}, "electrons_outside_the_atoms_per_formula_unit": 0.39}, "structure": {"cell": {"a": 3.211, "c": 10.667}, "sites": [["Hf", "1a", 0, 0, 0], ["Zr", "1a", 0, 0, 0.3001], ["Zr", "1b", 0.5, 0.5, 0.4998], ["Zr", "1b", 0.5, 0.5, 0.8041], ["Ni", "1a", 0, 0, 0.6496], ["Ni", "1b", 0.5, 0.5, 0.1441]], "relaxed_in": "r²SCAN", "starting_structure": "a calculated one from the Open Quantum Materials Database"}, "ground_state": {"method": "r²SCAN", "program": "our DFT code", "energy_above_hull_meV_per_atom": 72, "magnetic_order": "antiferromagnetic"}, "notes_on_the_results": {"notes": ["The density has maxima away from the nuclei, whose 0.39 electrons per formula unit belong to no atom.", "The remaining notes are on the crystal's structure and ground state.", "Another structure of this formula, one from OQMD in space group Fmm2, lies 60 meV per atom below the crystal.", "Only some starts reach its moments, and DFT often gives such a metal moments that the real one lacks, so this one's may not be real."]}, "run_times": {"this_property": ["Our DFT code, r²SCAN single point with Bader charges (12 atoms, 384 k-points, spin-polarised): 52 s on 16 vCPUs (AMD EPYC)."]}}